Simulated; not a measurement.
{"material": "amorphous Al₂₉Ti₂₇Zr₂₅La₁₉ oxide", "nominal_atomic_percent": {"Al": 10.51, "La": 6.88, "O": 63.77, "Ti": 9.78, "Zr": 9.06}, "how_its_cells_were_made": "The learned potential PET-MAD-S 1.6 cooled 6 melts of about 100 atoms (starting temperature 3800 to 4400 K) at 83 to 96 K/ps, with its pressure corrected to DFT's, to 45% of their starting temperature, and then to 300 K in a few ps. VASP, in r²SCAN+rVV10 without spin, then relaxed each glass's atoms and volume at 0 K. Springs kept the hot anions from pairing. So fast a quench leaves more disorder than a real glass has, and the composition may really crystallise or unmix.", "cell": "Number 1 of 6. One cell's values scatter about the glass's.", "atoms_in_the_cell": {"Al": 11, "La": 7, "O": 65, "Ti": 10, "Zr": 9}, "structure": {"method": "A learned potential's quench, last relaxed in r²SCAN+rVV10 by our DFT code.", "cubic_cell_side_angstrom": 10.872, "positions_angstrom": {"Al": [[9.76, 0.34, 1.53], [5.33, 3.66, 2.39], [4.18, 9.7, 0.61], [4.89, 7.41, 9.41], [2.83, 5.77, 2.64], [5.61, 1.84, 4.28], [4.58, 0.6, 6.68], [7.78, 7.76, 9.59], [6.76, 1.02, 1.34], [5.03, 5.35, 4.91], [6.58, 3.48, 10.68]], "La": [[8.17, 5.17, 7.58], [5.95, 7.06, 1.94], [2.51, 6.37, 7.45], [8.52, 3.3, 3.49], [0.86, 8.14, 2.39], [9.71, 9.25, 7.02], [2.41, 3.18, 4.43]], "O": [[5.83, 5.36, 6.68], [8.89, 5.15, 5.14], [0.03, 9.96, 1.52], [10.09, 1.8, 2.41], [10.15, 1.11, 10.79], [4.43, 8.03, 7.82], [2.94, 10.2, 1.76], [4.23, 4.91, 3.23], [6.32, 6.38, 4.25], [6.79, 0.93, 3.16], [3.49, 10.38, 5.83], [10.18, 9.54, 9.61], [5.35, 0.14, 0.76], [3.84, 2.26, 0.26], [0.54, 5.64, 6.39], [1.82, 2.93, 2.13], [1.38, 3.47, 10.28], [7.52, 9.44, 9.38], [6.16, 3.56, 4.09], [1.45, 8.36, 10.67], [5.18, 9.26, 3.05], [7.76, 7.28, 6.51], [3.24, 7.45, 2.79], [10.82, 0.09, 5.71], [8.63, 1.89, 5.48], [8.52, 9.26, 5.06], [5.89, 0.54, 7.92], [4.48, 2.15, 5.7], [7.94, 4.53, 10.23], [3.45, 10.44, 10.02], [2.96, 3.98, 8.31], [10.27, 7.1, 4.09], [1.13, 0.52, 8.7], [10.79, 3.37, 4.72], [8.11, 5.42, 2.32], [6.89, 3.02, 7.26], [2.39, 5.45, 0.96], [10.53, 2.87, 7.58], [5.79, 8.88, 5.54], [6.48, 6.93, 8.74], [7.72, 7.11, 0.32], [5.3, 3.4, 9.37], [4.12, 6.96, 5.47], [3.65, 4.56, 5.88], [6.96, 1.61, 10.29], [9.24, 7.12, 8.84], [2.13, 0.88, 3.67], [8.14, 10.81, 1.12], [0.82, 8.13, 7.87], [1.45, 5.4, 3.63], [8.74, 0.55, 7.8], [1.78, 9.11, 4.46], [6.78, 2.84, 1.53], [7.63, 8.3, 2.92], [10.44, 6.62, 0.57], [6.22, 0.57, 5.48], [3.87, 6.03, 9.51], [5.27, 4.6, 0.82], [4.91, 8.21, 0.09], [3.66, 1.58, 8.01], [1.61, 1.85, 6.21], [10.25, 4.15, 0.91], [1.61, 1.13, 0.61], [0.89, 5.9, 9.3], [4.39, 2.16, 2.91]], "Ti": [[1.74, 10.83, 5.15], [10.8, 5.42, 4.81], [0.41, 2.53, 1.06], [10.46, 2.02, 5.99], [0.76, 5.21, 0.07], [5.79, 7.41, 6.68], [8.76, 5.62, 0.68], [2.98, 1.2, 1.85], [7.38, 1.35, 6.85], [0.13, 7.7, 9.49]], "Zr": [[1.56, 2.33, 8.26], [8.53, 0.17, 9.81], [3.56, 4.23, 10.37], [3.86, 8.68, 4.45], [4.84, 1.07, 9.72], [1.14, 10.37, 10.4], [8.24, 7.12, 4.47], [6.91, 9.88, 4.03], [4.74, 3.53, 7.27]]}}, "density": {"method": "The volume that VASP's r²SCAN+rVV10 gave after the learned potential's quench.", "known_error": "It was 4% from the measured density (root mean square) in 45 oxide glasses and dense films.", "g_per_cm3": 4.66}, "thermal_conductivity": {"method": "Calculated by the harmonic theory of Allen and Feldman, in r²SCAN+rVV10 without spin, by our plane-wave PAW DFT code. That relaxed the cell's atoms again at its volume, to 0.003 eV/Å, and found its force constants by perturbation theory, at 500 eV and Γ. They were interpolated to 4×4×4 wavevectors, with the long-ranged forces of the Born charges. A mode's diffusivity sums its couplings to the others by the heat flux, and we gave that sum's delta function a Gaussian's standard deviation of 1.2 meV, which is four spacings of the lower half of the modes. The modes have Bose–Einstein statistics, and the structure is frozen at every temperature. Anharmonicity, the long free paths of sound waves, any electrons' heat and a film's interfaces are left out.", "known_error": "It usually reads low, and it failed its check on films. For about 55 bulk oxide glasses at room temperature, it gave a median 0.8 of the measured value, and 0.65 to 1.1 for eight in ten. About a quarter of those were measured as diffusivities, which we multiplied by our own heat capacities. For 19 oxide and nitride films the median was 0.8 too, but that range was 0.5 to 1.6, and it predicted the changes between one laboratory's films no better than assuming none. In–Zn and In–Ga–Zn oxides read 0.45 to 0.75, and no oxide of Hf or Zr could be checked. Other temperatures are nearly unchecked, and the cold values can be much lower still, as Si₃N₄'s was at 100 K.", "at_300_k_w_per_m_k": 0.89, "along_x_y_and_z_at_300_k_w_per_m_k": [0.938, 0.862, 0.868], "by_temperature_w_per_m_k": {"100 K": 0.396, "150 K": 0.577, "200 K": 0.715, "250 K": 0.816, "300 K": 0.89, "400 K": 0.983, "500 K": 1.04, "600 K": 1.07}}, "dielectric_response": {"method": "Perturbation theory in r²SCAN+rVV10 by our DFT code, on a shifted 2×2×2 mesh, with the ions' part from the harmonic modes at Γ. One soft mode can dominate that part in a cell.", "known_error": "These weren't themselves checked against measurements. In 356 oxide cells both constants were a median 2% above those of a method in VASP, whose static constant erred by about 25% against measured oxides. That one was 1.6 to 1.8 times too high for five of nine films with much La or Zr, and only 0.4 to 0.6 of the four highest measured constants, those of Nb₂O₅, SrTa₂O₆, LaLuO₃ and a bismuth borate.", "electronic_dielectric_constant": 4.14, "static_dielectric_constant": 18.9, "mean_born_charges_e": {"Al": 2.92, "La": 4.3, "O": -2.32, "Ti": 4.48, "Zr": 4.88}}, "run_times": ["r²SCAN+rVV10 relaxation, perturbation theory with a field and Allen–Feldman sums in our DFT code (102 atoms): 549 s on 16 vCPUs (AMD EPYC)."]}